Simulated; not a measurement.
{"formula": "TiO2", "space_group": "C2/m", "property": "Seebeck coefficient against doping and temperature", "of": {"carriers": "electrons"}, "method": {"name": "Boltzmann equation at a constant relaxation time, on HSE06's bands with spin–orbit coupling, as our own script fitted them to its levels and r²SCAN's", "program": "The DFT code and BoltzTraP2 26.3.1"}, "notes": ["BoltzTraP2 interpolated the bands from 284 k-points that symmetry leaves distinct, and misses further points near the edges by about 1 meV.", "Each mass is that of one parabolic band with as many electrons and the same conductivity or Seebeck coefficient.", "The values without an axis are for grains of all orientations side by side. In so low a symmetry the axes are the conductivity's principal ones, which are found anew at each doping and temperature.", "While one sign of carrier conducts, the coefficient depends on how the relaxation time changes with energy, and not on its length. The second set of values has scattering in proportion to the density of states, which in doped crystals missed measurements by more, nearly always falling short, and sometimes had the wrong sign.", "Doping only moves the Fermi level in the static crystal's bands, which is crude at 10²¹ per cm³. Phonon drag and polarons are left out, and whether the crystal can be so doped or so heated isn't calculated.", "The remaining notes are on the crystal's structure and ground state.", "In a wide-gap oxide of Ti, V, Nb, Ta, Mo or W, the gap in r²SCAN is typically 0 to 15% below the measured edge of absorption, by our tests."], "caution": "Some of these results are doubtful; see the notes after them.", "values": {"net_doping_per_cm3": [1e+18, 1e+19, 1e+20, 1e+21], "seebeck_coefficient_microvolt_per_K": {"300 K": [-640, -442, -248, -86], "600 K": [-726, -528, -331, -147], "900 K": [-776, -578, -380, -190]}, "seebeck_coefficient_with_scattering_by_density_of_states_microvolt_per_K": {"300 K": [-590, -393, -202, -62], "600 K": [-677, -478, -282, -101], "900 K": [-723, -524, -327, -135]}, "seebeck_coefficient_by_axis_microvolt_per_K": {"best conducting": {"300 K": [-642, -444, -250, -89], "600 K": [-726, -528, -331, -145], "900 K": [-772, -574, -376, -184]}, "second": {"300 K": [-633, -436, -242, -84], "600 K": [-725, -527, -330, -151], "900 K": [-780, -582, -384, -196]}, "third": {"300 K": [-637, -439, -241, -61], "600 K": [-726, -527, -331, -165], "900 K": [-800, -602, -406, -226]}}, "conductivity_over_relaxation_time_1e18_per_ohm_m_s": {"300 K": [0.012, 0.12, 1.2, 11], "600 K": [0.011, 0.11, 1.1, 10], "900 K": [0.0091, 0.091, 0.9, 8.2]}, "conductivity_over_relaxation_time_by_axis_1e18_per_ohm_m_s": {"best conducting": {"300 K": [0.026, 0.26, 2.6, 24], "600 K": [0.023, 0.23, 2.3, 21], "900 K": [0.019, 0.19, 1.9, 17]}, "second": {"300 K": [0.0087, 0.086, 0.85, 7.3], "600 K": [0.0074, 0.074, 0.73, 6.7], "900 K": [0.0062, 0.061, 0.61, 5.6]}, "third": {"300 K": [0.0027, 0.027, 0.27, 1.9], "600 K": [0.0023, 0.023, 0.22, 1.9], "900 K": [0.002, 0.02, 0.2, 1.8]}}, "fermi_level_above_the_conduction_band_bottom_eV": {"300 K": [-0.13, -0.07, 0.0, 0.1], "600 K": [-0.31, -0.19, -0.07, 0.08], "900 K": [-0.53, -0.35, -0.17, 0.03]}, "conductivity_mass_in_electron_masses": {"300 K": [2.3, 2.3, 2.3, 2.6], "600 K": [2.6, 2.6, 2.6, 2.8], "900 K": [3.1, 3.1, 3.1, 3.4]}, "seebeck_mass_in_electron_masses": {"300 K": [3.1, 3.1, 3.1, 3.0], "600 K": [3.0, 3.0, 3.0, 3.0], "900 K": [3.0, 3.0, 3.0, 2.9]}, "highest_power_factor_over_relaxation_time_1e10_W_per_m_K2_s": {"300 K": 9.6, "600 K": 22, "900 K": 30}, "doping_at_that_power_factor_per_cm3": {"300 K": 4e+20, "600 K": 9e+20, "900 K": 1e+21}, "seebeck_coefficient_at_that_power_factor_microvolt_per_K": {"300 K": -145, "600 K": -158, "900 K": -190}, "gap_of_these_bands_eV": 4.38}, "structure": {"cell": {"a": 12.187, "b": 3.733, "c": 6.561, "beta": 107.01}, "sites": [["Ti", "4i", 0.1007, 0, 0.2097], ["Ti", "4i", 0.1944, 0, 0.7827], ["O", "4i", 0.0583, 0, 0.8705], ["O", "4i", 0.133, 0, 0.5036], ["O", "4i", 0.264, 0, 0.1531], ["O", "4i", 0.3615, 0, 0.7942]], "relaxed_in": "r²SCAN", "starting_structure": "a calculated one from the Materials Project"}, "ground_state": {"method": "r²SCAN", "program": "dft", "energy_above_hull_meV_per_atom": 0, "magnetic_order": "none"}, "notes_on_the_results": {"notes": ["The bands are r²SCAN's, corrected by a fit to HSE06's own levels at 44 k-points. Near the edges the fit misses a point that is left out of it by about 4 meV, on average.", "The bands have a gap of 4.38 eV, against a gap of 3.21 eV in r²SCAN with spin–orbit coupling.", "Within 0.3 eV of their bottom, the conduction bands have minima at Γ (one valley), at a point near k = (1, 0.41, 0) (2 valleys, 0.19 eV higher) and at the zone-boundary point k = (1, 0, 0) (one valley, 0.23 eV higher). Here k is in the reciprocal axes of the conventional cell. Valleys with a barrier of under 15 meV between them count as one.", "The highest power factor is sought among the dopings of 10¹⁷ to 10²¹ per cm³ that give the coefficient the carriers' own sign, and leave the Fermi level within 0.5 eV of the gap. At 900 K it is still rising at one of those limits."], "on_the_method": {"known_error": "In our only tests with gaps over 1 eV in r²SCAN, on three oxides and TiCoSb, whose gaps reach 2.2 eV, it fell short of all 14 measured coefficients, typically by a third."}}, "run_times": {"this_property": ["r²SCAN+SOC single point with band energies, 5 runs (12 atoms, 72 k-points): from 8 s (bands at 13 k-points) to 19 s (bands at 101 k-points) on 16 vCPUs (AMD EPYC), summing to 73 s.", "Gaussian-process model of a hybrid's correction to the bands, 3 runs: 1 to 2 s each on 4 vCPUs (AMD EPYC), summing to 5 s.", "HSE06+SOC single point with band energies, 2 runs (12 atoms, 36 k-points, light settings): 75 s (bands at 13 k-points) and 81 s (bands at 18 k-points) on 16 vCPUs (AMD EPYC).", "BoltzTraP2, band interpolation and Boltzmann transport (12 atoms, 13 bands, 284 irreducible k-points): 5 s on 4 vCPUs (AMD EPYC).", "BoltzTraP2, band interpolation and search for valleys (12 atoms, 13 bands, 284 irreducible k-points): 2 s on 4 vCPUs (AMD EPYC).", "Together these used 62 vCPU-minutes."]}}